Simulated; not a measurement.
{"formula": "Ni7Sn3", "space_group": "C2/m", "property": "optical response and colour of a metal", "method": {"name": "r²SCAN", "program": "dft", "known_error": "In our tests on 21 metals, its reflectance near 633 nm missed the measured one by 4 percentage points in the median, but by 19 to 28 in copper, TiN and AuAl₂, and in an earlier test by 38 in VN."}, "notes": ["The spectrum is that of independent particles, without local fields or spin–orbit coupling. The free electrons' damping isn't calculated, but taken as 0.1 eV. The transitions between bands are smeared by 0.1 eV, and their lifetimes, which would smooth peaks and dips, are left out.", "A reflectance is a flat surface's at normal incidence, and the colour is that of its mirror reflection in daylight. They and ε are means over polarisations. The film is free-standing and has that mean ε, and the sunlight is AM1.5G. The sphere is far smaller than the wavelength, and a value for a range is a mean over photon energy.", "The lowest plasmon is taken as the first energy at which ε₁ rises through zero with an ε₂ under 2, or under 5 if that zero is sharp. The strongest peak of energy loss can lie far higher. Over 8 eV ε₁ often grazes zero, so the plasmon can be many eV wide, and another zero could have counted. Its energy hasn't been tested against measurement."], "values": {"unscreened_plasma_energy_of_free_electrons_eV": 3.78, "least_unscreened_plasma_energy_over_polarisations_eV": 3.04, "polarisation_of_plasmon_and_onset": "in the direction in which the crystal conducts best", "lowest_plasmon_eV": 16.15, "interband_onset_eV": null, "reflectance_percent": {"450 nm": 42, "550 nm": 55, "633 nm": 60, "650 nm": 61}, "permittivity_at_633_nm": {"ε1": -7.1, "ε2": 16}, "interband_ε2": {"0.5 eV": 67, "0.75 eV": 53, "1 eV": 50, "1.25 eV": 37, "1.5 eV": 27, "2 eV": 15, "3 eV": 8.5, "5 eV": 11}, "plasmonic_quality_−ε1/ε2_at_633_nm": 0.45, "colour_CIELAB": {"L*": 79, "a*": 0, "b*": 13, "C*": 13}, "sunlight_absorbed_by_an_opaque_piece_percent": 39, "daylight_through_a_10_nm_film_percent": 32, "width_of_hyperbolic_range_eV": 0.0, "absorption_of_a_small_sphere_in_water_um2_per_um3": {"400 to 700 nm": 22, "700 to 1350 nm": 4.4}, "mean_interband_ε2_from_800_to_2500_nm": 45}, "structure": {"cell": {"a": 13.651, "b": 3.777, "c": 5.263, "beta": 103.84}, "sites": [["Ni", "2a", 0, 0, 0], ["Ni", "4i", 0.1964, 0, 0.6251], ["Ni", "4i", 0.4005, 0, 0.1784], ["Ni", "4i", 0.4047, 0, 0.6866], ["Sn", "2c", 0, 0, 0.5], ["Sn", "4i", 0.1927, 0, 0.1411]], "relaxed_in": "r²SCAN", "starting_structure": "a calculated one from the Alexandria database"}, "ground_state": {"method": "r²SCAN", "program": "dft", "energy_above_hull_meV_per_atom": 77, "magnetic_order": "none"}, "notes_on_the_results": {"notes": ["The free electrons' plasma energy is 3.78 eV (4.4 at 25° from a, 3.8 along b and 3.0 at 12° from c). The plasmon is given for light polarised in the direction in which the crystal conducts best. That polarisation's ε₁ first rises through zero at 2.99 eV, but with an ε₂ of 8.8 that is too damped to count as a plasmon. The lowest zero that is sharp, or has little loss, is the plasmon at 16.15 eV.", "Up to 8 eV, the mean ε₂ of the transitions between bands has a local peak of 12 at 4.8 eV. For light polarised in the direction in which the crystal conducts best, the ε₂ of the transitions between bands is already over 1 at 0.3 eV, the lowest energy that is looked at, so no onset is given. A clear window, in which it stays under 1 just above the plasmon, is looked for only where the plasmon lies under 5 eV.", "At 633 nm, depending on the polarisation, the reflectance runs from 58 to 64%, a contrast of 7 points by the unrounded values.", "The absorption of a small sphere of it in water has no strong, clear peak between 0.5 and 5 eV. The sphere's plasmon needs ε₁ near −3.5 and a small ε₂.", "From 0.47 eV to 1.17 eV, ε₁ is negative for one polarisation and positive for another, and that is the widest of several such stretches. But to count as hyperbolic it has to be larger in size than ε₂ in both, and no such range is 0.05 eV wide. Within that stretch it comes nearest at 0.88 eV, where ε is −22 + 59i nearly perpendicular to the bc plane and 17 + 47i at 9° from c."]}, "run_times": {"this_property": ["r²SCAN single point with independent-particle optics (10 atoms, 540 k-points, 270-point k-mesh for the optics, 163 bands, k·p interpolation between the k-points): 1.8 min on 16 vCPUs (Intel Xeon)."]}}